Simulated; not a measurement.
{"formula": "NpTa3O10", "space_group": "Fddd", "property": "magnetic ordering temperature, exchange couplings and magnons", "method": {"name": "r²SCAN+U (U = 1 eV on Np) fit to collinear orders' energies, with a classical Monte Carlo", "program": "The DFT code and UppASD 6.0.2", "known_error": "Our tests had too few crystals with such spins to give its error."}, "notes": ["These values belong to the calculated collinear order, which may well not be the real one, and another order would have others.", "The couplings are from the energies of collinear orders, with the relaxed crystal held. 13 runs were made, in cells of up to 56 atoms. The k-meshes have 18 to 27 points. The order's distortion, which is averaged out of the structure, is left out of these runs too. It lowers the calculated order, so the model can understate that order's stability and its ordering temperature.", "The Curie–Weiss temperature is much rougher than an ordering temperature, and can have the wrong sign where couplings compete.", "With the same couplings, quantum spins S would have mean-field and Curie–Weiss temperatures (S + 1)/S times as large as these classical ones.", "With a U the couplings and magnons may still be too strong. Classical spins order too low, which can hide that in the temperature.", "The remaining notes are on the crystal's structure and ground state.", "The ground state's moments on neptunium are the spins alone, without the orbital moments that spin–orbit coupling brings. The real moments on neptunium, and their order, may be quite different, or they may vanish.", "With spin–orbit coupling a gap in r²SCAN+U is usually too narrow, so it needn't be nearer the real one than the gap without.", "r²SCAN+U can choose the wrong magnetic order, or give one to a crystal that really has none."], "caution": "Some of these results are doubtful; see the notes after them.", "values": {"curie_temperature_K": null}, "structure": {"origin_choice": 2, "cell": {"a": 7.445, "b": 12.871, "c": 15.885}, "sites": [["Np", "8a", 0.125, 0.125, 0.125], ["Ta", "8b", 0.125, 0.125, 0.625], ["Ta", "16g", 0.125, 0.125, 0.3857], ["O", "16f", 0.125, 0.3294, 0.125], ["O", "16g", 0.125, 0.125, 0.0087], ["O", "16g", 0.125, 0.125, 0.5013], ["O", "32h", 0.071, 0.2728, 0.8782]], "relaxed_in": "r²SCAN+U (U = 1 eV on Np)", "starting_structure": "a guess, made by putting other elements into another crystal's structure, and relaxing or resizing it with learned potentials"}, "ground_state": {"method": "r²SCAN+U", "program": "dft", "energy_above_hull_meV_per_atom": 0, "magnetic_order": "ferromagnetic", "kind_of_order_is_decided_in_this_method": false}, "notes_on_the_results": {"notes": ["Because of the f moments of Np, none of the figures below is given as a value.", "They are fitted to E = −Σ J e·e over pairs of unit vectors, so a positive J favours parallel spins. There are 5 couplings, out to 8.8 Å, which take in those of longer bonds. The fit misses the energies by 0.00 meV per spin, where those energies span 0.10 meV per spin. The spins are Np 2.0 μB, by the orders' net moments. Spin–orbit coupling is left out, and the functional describes the f moments of Np badly, so what follows may be far from the truth.", "The chief couplings in meV, each with the first atom's number of such neighbours: Np–Np +0.02 (4 at 5.44 Å), −0.01 (2 at 7.44 Å), 0.00 (4 at 7.44 Å), 0.00 (4 at 7.57 Å), 0.00 (4 at 8.77 Å).", "All of one atom's couplings add up to: Np +0.02 meV.", "Cooled in UppASD, the model ends in a spiral with a period of about 15 Å, 0.03 meV per spin below this order. That gain is 68.9% of the cooled state's energy. In that state the Np–Np pairs at 5.44 Å that are parallel in this order have a mean cosine of +0.71, and the Np–Np pairs at 7.44 Å that are parallel in this order have a mean cosine of −0.33.", "In a classical Monte Carlo (UppASD) the cooled state orders at 0.16 K, against 0.29 K in mean field. That state isn't the collinear order that was calculated. The Curie–Weiss temperature is +0.09 K for these classical spins.", "The remaining notes are on the crystal's structure and ground state.", "The magnetic order is undecided, since the lowest states are too close to rank with confidence.", "An order of the f orbitals shifts atoms by up to 0.03 Å, which is averaged out in the structure that is given."]}, "run_times": {"this_property": ["r²SCAN+U single point, 2 runs (28 atoms, 3×3×3 k-mesh, spin-polarised): 1.7 to 2.1 min each on 4 vCPUs (Intel Xeon).", "r²SCAN+U single point, 11 runs (56 atoms, spin-polarised): from 92 s to 3.4 min (both of those: 18 k-points) on 16 vCPUs (Intel Xeon), summing to 25 min.", "UppASD, classical Heisenberg Monte Carlo temperature scan with the model's ground state (2 spins and 18 couplings per cell, supercells of some thousands of spins): 35 s on 16 vCPUs (AMD EPYC).", "Together these used 7.0 vCPU-hours."]}}